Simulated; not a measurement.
{"formula": "KYbO2", "space_group": "P6_3/mmc", "property": "relaxed structure and formation energy", "method": {"name": "r²SCAN", "program": "our DFT code", "known_error": "On oxides and halides in our tests, it missed measured formation enthalpies by 0.07 eV per atom and volumes by 1% on average. Its competing phases and elements may have used any of our builds. Put on one zero, their energies agreed within 0.13 meV per atom in nine of ten, but about one magnetic run in fifty ended in another state."}, "notes": ["A learned potential took the relaxation's first steps, and DFT finished it. No distortion of lower symmetry was looked for, except any that an order of spins or orbitals brings, so the crystal may be unstable against one.", "The values with spin–orbit coupling rest on a further run, with no atom moved and the spins started along c. All the others leave it out. In our tests on six compounds, our DFT code and VASP differed by 0.01 eV per atom on average in the coupling's effect on the formation energy.", "The hull is built from a list of measured and predicted phases of these elements, in the same method. Most of those were relaxed by a learned potential and then loosely by DFT, which in a few left the potential's cell as it was.", "The formation energy is relative to bcc K, fcc Yb and O₂ molecules.", "r²SCAN binds trivalent Yb too weakly, by about 0.6 eV for each Yb atom beyond its usual error, and divalent YbCl₂ by 0.4, in our tests against measurement. It also puts Yb's filled 4f levels too high, which narrows the gap of a compound of divalent Yb or closes it.", "Beside the open 4f shell of trivalent Ce, Eu or Yb, the gap in r²SCAN usually opens at the 4f levels, and was 4 to 8 times too narrow in our tests on five oxides.", "With spin–orbit coupling a gap in r²SCAN is usually too narrow, so it needn't be nearer the real one than the gap without.", "r²SCAN can choose the wrong magnetic order, or give one to a crystal that really has none."], "caution": "Some of these results are doubtful; see the notes after them.", "values": {"formation_energy_eV_per_atom": -2.774, "energy_above_hull_meV_per_atom": 0, "cohesive_energy_eV_per_atom": 4.91, "band_gap_eV": 0.61, "gap_is_direct": false, "least_direct_gap_eV": 0.88, "density_g_per_cm3": 6.6, "volume_Å3_per_atom": 15.37, "magnetic_order": "ferromagnetic", "kind_of_order_is_decided_in_this_method": false, "net_moment_μB_per_formula_unit": 1.0, "formation_energy_with_spin_orbit_eV_per_atom": -2.803, "band_gap_with_spin_orbit_eV": 0.38, "dimensions_of_bonding": 3, "is_polar": false, "nearest_neighbours_Å": {"Yb–O": 2.26, "K–O": 2.76}, "neighbours": {"K": "6 O at 2.76 Å [KO₆ trigonal prism]", "Yb": "6 O at 2.26 Å [YbO₆ octahedron, angles 83 to 97°]", "O": "3 Yb at 2.26 Å and 3 K at 2.76 Å"}, "shortest_distances_of_other_pairs_Å": {"K–K": 3.39, "Yb–Yb": 3.39, "K–Yb": 3.65}, "lowest_mixture_of_other_formulas": [{"formula": "Yb2O3", "space_group": "Ia-3", "share_of_atoms": 0.625, "formation_energy_eV_per_atom": -3.469, "structure_is_from": "the Materials Project"}, {"formula": "K2O", "space_group": "Fm-3m", "share_of_atoms": 0.375, "formation_energy_eV_per_atom": -1.167, "structure_is_from": "the Materials Project"}], "energy_above_that_mixture_meV_per_atom": -168}, "measured": ["Measured on KYbO2 (α-NaFeO2 type, R-3m): density 6.54 g/cm³ (powder, directly measured, not X-ray density).", "Measured on KYbO2 (α-NaFeO2 type, R-3m): density 6.61 g/cm³ (X-ray density).", "Measured on KYbO2 (R-3m): saturation moment per atom 0.3675 μB (powder, 0.54 K, pulsed-field magnetization)."], "structure": {"cell": {"a": 3.394, "c": 12.323}, "sites": [["K", "2c", "1/3", "2/3", 0.25], ["Yb", "2a", 0, 0, 0], ["O", "4f", "1/3", "2/3", 0.5918]], "relaxed_in": "r²SCAN", "before_relaxation": {"source": "a guess, made by putting other elements into another crystal's structure, and relaxing or resizing it with learned potentials", "space_group": "P6_3/mmc", "cell": {"a": 3.383, "c": 12.457}, "sites": [["K", "2c", "1/3", "2/3", 0.25], ["Yb", "2a", 0, 0, 0], ["O", "4f", "1/3", "2/3", 0.5915]]}}, "notes_on_the_results": {"notes": ["Another state ties with parallel spins, which are shown by convention.", "The lowest orders that were compared lie within 1 meV per magnetic atom of each other, so in this method the crystal would order only below about 10 K, if at all, unless other pairs of spins couple more strongly.", "Through its 6 O, Yb shares edges with 6 Yb. That count leaves out K.", "Another structure of this formula, one built by analogy with a form of KTmO₂, in space group R-3m, lies 2 meV per atom below the crystal, which counts as a tie, and has nearly the same volume.", "The relaxed crystal is itself among the listed phases, one built by analogy with a form of KNdO₂.", "The magnetic order is undecided, since the lowest states are too close to rank with confidence.", "The band gap is indirect, from Γ to K. Both edges of the gap belong to the minority spin. The least direct gap within one spin lies at Γ."]}, "run_times": {"relaxation_and_ground_state": ["The learned potential PET-MAD, first guess at the structure, which DFT may not use (8 atoms): 10 s on 4 vCPUs (AMD EPYC).", "Our DFT code, r²SCAN single point, 11 runs: from 5 s (8 atoms, 128 k-points, light settings) to 19 s (16 atoms, 64 k-points, spin-polarised, light settings) on 4 vCPUs, summing to 2.1 min.", "Our DFT code, r²SCAN single point, 2 runs (32 atoms, 32 k-points, spin-polarised, light settings): 16 to 34 s each on 16 vCPUs (Intel Xeon).", "Our DFT code, r²SCAN relaxation (8 atoms, 243 k-points, spin-polarised, 6 steps): 9 s on 16 vCPUs (Intel Xeon).", "Our DFT code, r²SCAN single point with band energies (8 atoms, 363 k-points, bands at 109 k-points, spin-polarised): 14 s on 16 vCPUs (Intel Xeon).", "Our DFT code, r²SCAN single point with band energies, 2 runs (8 atoms, spin-polarised): 9 s (128 k-points, bands at 11 k-points) and 12 s (363 k-points, bands at 12 k-points) on 4 vCPUs (AMD EPYC).", "Our DFT code, r²SCAN+SOC single point with band energies (8 atoms, 128 k-points, bands at 11 k-points): 18 s on 4 vCPUs (AMD EPYC).", "Our DFT code, r²SCAN+SOC single point with band energies (8 atoms, 128 k-points, with a search for the band edges over many further k-points): 6 s on 16 vCPUs (AMD EPYC).", "Together these used 33 vCPU-minutes."]}}